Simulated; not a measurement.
{"formula": "C11H10N2O", "space_group": "Cc", "property": "band gap under pressure", "method": {"name": "r²SCAN+rVV10, from cells of slightly less and more volume with the shape and atoms relaxed, at 0 K", "program": "dft", "known_error": "In our tests of r²SCAN on nine mostly stiff crystals without moments, the gap's dE/d ln V was on average 1.0 eV from the measured one and its dE/dP 7 meV per GPa, though a soft crystal's error per GPa can be many times that."}, "notes": ["Its molecules, chains or layers are only weakly bound to one another, so the modulus, and any slope per GPa, is rough.", "The remaining notes are on the crystal's structure and ground state.", "In a crystal of molecules, the gap in r²SCAN+rVV10 was typically 35 to 45% narrower than by G₀W₀ in our tests."], "caution": "Some of these results are doubtful; see the notes after them.", "values": {"gap_slope_with_pressure_meV_per_GPa": -89.3, "gap_slope_with_log_volume_eV": 1.15, "least_direct_gap_slope_with_log_volume_eV": 0.81, "hydrostatic_bulk_modulus_GPa": 12.9}, "structure": {"cell": {"a": 17.112, "b": 6.911, "c": 7.195, "beta": 102.97}, "sites": [["C", "4a", 0, 0.0307, 0], ["C", "4a", 0.0325, 0.3699, 0.4836], ["C", "4a", 0.0721, 0.0357, 0.4668], ["C", "4a", 0.0884, 0.2329, 0.4591], ["C", "4a", 0.1425, 0.0758, 0.9399], ["C", "4a", 0.169, 0.2599, 0.4158], ["C", "4a", 0.2392, 0.336, 0.5709], ["C", "4a", 0.3089, 0.215, 0.5412], ["C", "4a", 0.3176, 0.1794, 0.344], ["C", "4a", 0.4437, 0.3941, 0.025], ["C", "4a", 0.4602, 0.1965, 0.0181], ["H", "4a", 0.0459, 0.5228, 0.477], ["H", "4a", 0.1637, 0.3417, 0.2832], ["H", "4a", 0.2287, 0.3093, 0.7132], ["H", "4a", 0.2473, 0.4906, 0.5522], ["H", "4a", 0.28, 0.2561, 0.2258], ["H", "4a", 0.36, 0.1968, 0.6602], ["H", "4a", 0.3748, 0.1326, 0.3196], ["H", "4a", 0.3866, 0.44, 0.0513], ["H", "4a", 0.4148, 0.0949, 0.0393], ["H", "4a", 0.4883, 0.3156, 0.5063], ["O", "4a", 0.1546, 0.2503, 0.9572], ["N", "4a", 0.1933, 0.0591, 0.3886], ["N", "4a", 0.2777, 0.0319, 0.4393]], "relaxed_in": "r²SCAN+rVV10", "starting_structure": "a measured one from the Crystallography Open Database"}, "ground_state": {"method": "r²SCAN+rVV10", "program": "dft", "energy_above_hull_meV_per_atom": 262, "band_gap_eV": 3.66, "magnetic_order": "none"}, "notes_on_the_results": {"notes": ["With 2% less and more volume (steps of 0.02 in ln V), and the shape and atoms relaxed, the pressure changes by +0.28 and −0.23 GPa, which is a bulk modulus of 12.9 GPa. Each 1% of volume changes a by 0.21%, b by 0.33% and c by 0.38%, and the angles too.", "The r²SCAN+rVV10 gap changes by −24 meV when squeezed and by +22 meV when stretched, so dE/d ln V is 1.15 eV and dE/dP is −89.3 meV per GPa.", "The least direct gap changes by −18 meV when squeezed and by +14 meV when stretched, so its dE/d ln V is 0.81 eV and its dE/dP is −63.0 meV per GPa.", "A slope of under 1 eV in the volume is within the method's error, so even its sign is unsure."]}, "run_times": {"this_property": ["r²SCAN+rVV10 relaxation in a fixed cell, 9 runs (48 atoms, 120 k-points): from 25 s (1 step) to 2.7 min (9 steps) on 16 vCPUs, summing to 10 min.", "r²SCAN+rVV10 single point with band energies, 3 runs (48 atoms, 30 k-points, bands at 32 k-points): 19 to 25 s each on 16 vCPUs (Intel Xeon), summing to 69 s.", "Together these used 3.1 vCPU-hours."]}}